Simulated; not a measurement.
{"formula": "La6P2N", "space_group": "P2_1/c", "property": "electric field gradients and quadrupole couplings", "method": {"name": "r²SCAN+rVV10", "program": "dft", "known_error": "These runs use the DFT code's usual PAW data, as the ground state did."}, "notes": ["The gradients are for atoms at rest. Vzz is the tensor's principal value of largest size. A coupling is the size of eQVzz/h, for the isotope's tabulated quadrupole moment Q (Stone, IAEA, INDC(NDS)-0833, 2021). A site's number counts its element's sites in the structure's order.", "At La1, La2, La3 and P, a coarser mesh of k-points may change the gradient by up to a quarter, or by 0.04 × 10²¹ V/m² where it is small.", "The gradients are those of the magnetic state, whose order, uneven filling of the orbitals or slight distortion can give a site a gradient or an asymmetry that the structure's symmetry forbids. Where it makes a site's atoms differ, the largest is given. An NQR line leaves out the hyperfine field of that order, which would split it.", "The remaining notes are on the crystal's structure and ground state.", "r²SCAN+rVV10 can give a metal moments that are too large, or that the real one lacks, and can choose the wrong order."], "caution": "Some of these results are doubtful; see the notes after them.", "structure": {"cell": {"a": 6.608, "b": 7.705, "c": 11.54, "beta": 122.87}, "sites": [["La", "4e", 0.1028, 0.0356, 0.244], ["La", "4e", 0.1965, 0.7032, 0.0565], ["La", "4e", 0.3852, 0.174, 0.0478], ["P", "4e", 0.3219, 0.118, 0.7524], ["N", "2a", 0, 0, 0]], "relaxed_in": "r²SCAN+rVV10", "starting_structure": "a calculated one from the Alexandria database"}, "values": {"sites": {"La1": {"Vzz_1e21_V_per_m2": 12.1, "asymmetry": 0.92, "isotope": "139La", "quadrupole_coupling_size_MHz": 60.3, "highest_NQR_line_MHz": 11.8}, "La2": {"Vzz_1e21_V_per_m2": -19.1, "asymmetry": 0.97, "isotope": "139La", "quadrupole_coupling_size_MHz": 95.0, "highest_NQR_line_MHz": 18.3}, "La3": {"Vzz_1e21_V_per_m2": 6.19, "asymmetry": 0.92, "isotope": "139La", "quadrupole_coupling_size_MHz": 30.8, "highest_NQR_line_MHz": 6.0}, "P": {"Vzz_1e21_V_per_m2": -1.81, "asymmetry": 0.1}, "N": {"Vzz_1e21_V_per_m2": 1.54, "asymmetry": 0.21, "Vzz_axis": "towards a neighbouring La", "isotope": "14N", "quadrupole_coupling_size_MHz": 0.76, "highest_NQR_line_MHz": 0.61}}}, "ground_state": {"method": "r²SCAN+rVV10", "program": "dft", "energy_above_hull_meV_per_atom": null, "magnetic_order": "ferromagnetic", "kind_of_order_is_decided_in_this_method": false}, "notes_on_the_results": {"notes": ["By Löwdin's projections in the DFT code, N's p orbital along the axis of Vzz holds 1.32 electrons, and the two across it 1.37 each on average. These counts move charge from anions to cations, so they compare only between sites with like neighbours, and to about 0.03 electron. In our tests an imbalance of under 0.2 electron followed the gradient poorly.", "Where the asymmetry is near 1, Vzz's sign and axis say little.", "The remaining notes are on the crystal's structure and ground state.", "The magnetic order is undecided, since no order with opposed spins was tried.", "We don't give the energy above the hull, which is in doubt."]}, "run_times": {"this_property": ["r²SCAN+rVV10 single point with electric field gradients (18 atoms, 420 k-points, spin-polarised): 11 min on 16 vCPUs (Intel Xeon).", "r²SCAN+rVV10 single point with electric field gradients on a coarser k-mesh as a check (18 atoms, 180 k-points, spin-polarised): 2.9 min on 16 vCPUs (Intel Xeon).", "r²SCAN+rVV10 single point, 2 runs (18 atoms, 180 k-points, spin-polarised): 2.1 to 5.7 min each on 16 vCPUs.", "Together these used 5.8 vCPU-hours."]}}